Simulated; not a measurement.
{"formula": "K3NiO2", "space_group": "P4_2/mnm", "property": "electronic permittivity and Born charges", "method": {"name": "HSE06 perturbation theory, with the ions held, on the structure from r²SCAN, in its magnetic order", "program": "dft", "known_error": "In our tests of HSE06 on 15 magnetic insulators, beside four in which it gave no value or didn't finish, the electronic permittivity was typically 6% from the measured one, and no crystal's mean error was much over 10%, except in two compounds of Eu, whose values were 20 and 51% too high."}, "notes": ["The indices and the reflectance, at normal incidence, hold well below the gap and above the vibrations, and the polarisability is by Clausius and Mossotti's relation. A single permittivity is a mean over directions, and the single index and the reflectance follow from the mean electronic permittivity. The principal indices are listed lowest first, and the birefringence is their spread.", "Tensors have x along a and y in the plane of a and b, and a Born tensor is that of the atom at its site's listed position, with a row for each direction of the field. An element's sites are numbered in the structure's order.", "The structure's stability wasn't tested in HSE06.", "The remaining notes are on the crystal's structure and ground state.", "r²SCAN can choose the wrong magnetic order, or give one to a crystal that really has none."], "caution": "Some of these results are doubtful; see the notes after them.", "values": {"electronic_permittivity": 3.02, "refractive_index": 1.74, "principal_refractive_indices": [1.709, 1.751, 1.751], "birefringence": 0.043, "reflectance_below_the_gap": 0.073, "electronic_polarisability_Å3_per_formula_unit": 12.1, "electronic_permittivity_tensor": [[3.07, 0, 0], [0, 3.07, 0], [0, 0, 2.92]], "born_charges_e": [{"site": "K1", "mean": 1.27, "tensor": [[1.32, 0.21, 0], [0.21, 1.32, 0], [0, 0, 1.17]]}, {"site": "K2", "mean": 1.09, "tensor": [[1.08, 0.06, 0], [-0.06, 1.08, 0], [0, 0, 1.11]]}, {"site": "Ni", "mean": -0.13, "tensor": [[0.32, -1.71, 0], [-1.71, 0.32, 0], [0, 0, -1.04]]}, {"site": "O", "mean": -1.66, "tensor": [[-1.9, -0.87, 0], [-0.87, -1.9, 0], [0, 0, -1.17]]}]}, "structure": {"cell": {"a": 6.048, "c": 6.901}, "sites": [["K", "2a", 0, 0, 0], ["K", "4d", 0, 0.5, 0.25], ["Ni", "2b", 0, 0, 0.5], ["O", "4f", 0.2951, 0.2951, 0]], "relaxed_in": "r²SCAN", "starting_structure": "a calculated one from the Materials Project"}, "ground_state": {"method": "r²SCAN", "program": "dft", "energy_above_hull_meV_per_atom": 0, "magnetic_order": "ferromagnetic", "kind_of_order_is_decided_in_this_method": false}, "notes_on_the_results": {"notes": ["Where the gap without exact exchange is narrow or closed, as it is here, HSE06's electronic permittivity can be far off.", "The remaining notes are on the crystal's structure and ground state.", "The magnetic order is undecided, since the lowest states are too close to rank with confidence.", "The gap depends on the order: in r²SCAN and on the same k-points, another state, with opposed spins and no net moment, has a gap that is 0.09 eV wider.", "Without a U, the gap in r²SCAN of a compound with moments on an open d shell can be several times too narrow."]}, "run_times": {"this_property": ["HSE06 single point (12 atoms, 36 k-points, spin-polarised): 27 s on 16 vCPUs (AMD EPYC).", "HSE06 DFPT permittivity and Born charges with their ground state (12 atoms, 36 k-points, further k-points of its own for the field's response, spin-polarised): 2.5 min on 32 vCPUs (AMD EPYC).", "Together these used 88 vCPU-minutes."]}}